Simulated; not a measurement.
{"formula": "CaHgP2O7", "space_group": "P-1", "property": "refractive index and optical absorption", "method": {"name": "r²SCAN by independent particles, moved to HSE06's gap, without excitons, local fields, phonons or spin–orbit coupling", "program": "dft", "known_error": "In our tests on 54 crystals with direct gaps over 1.2 eV, it missed the refractive index measured below the gap by 3% on average, while Abbe numbers were about a quarter too high, and absorption near the edge was often only half the measured."}, "notes": ["If p, d or f levels of Hg form a band edge, spin–orbit coupling mixes them, which can brighten a weak or forbidden transition, though not one that parity forbids, and can shrink the spread between polarisations.", "The onsets share the error of HSE06's gap. In our tests on 150 semiconductors to which it gave 1 to 4 eV, HSE06 missed the measured gap by 0.3 eV on average, and was up to about 1 eV too narrow in ionic ones.", "The remaining notes are on the crystal's structure and ground state.", "The gap in r²SCAN is typically 20 to 30% too narrow, by our tests."], "structure": {"cell": {"a": 6.567, "b": 6.655, "c": 6.782, "alpha": 85.32, "beta": 88.08, "gamma": 66.48}, "sites": [["Ca", "2i", 0.206, 0.2547, 0.3874], ["Hg", "2i", 0.2382, 0.8871, 0.859], ["P", "2i", 0.2857, 0.7572, 0.3623], ["P", "2i", 0.302, 0.3688, 0.8721], ["O", "2i", 0.1245, 0.6018, 0.8684], ["O", "2i", 0.1501, 0.955, 0.2191], ["O", "2i", 0.1626, 0.6192, 0.4414], ["O", "2i", 0.244, 0.2199, 0.7474], ["O", "2i", 0.3811, 0.8483, 0.5187], ["O", "2i", 0.3807, 0.2636, 0.0788], ["O", "2i", 0.4868, 0.5989, 0.2348]], "relaxed_in": "r²SCAN", "starting_structure": "a guess, made by putting other elements into another crystal's structure, and relaxing or resizing it with learned potentials"}, "values": {"refractive_index_at_long_wavelengths": 1.76, "electronic_permittivity": 3.1, "refractive_index_at_589_nm": 1.78, "refractive_index_at_589_nm_by_polarisation": {"at 49° from c": 1.76, "at 42° from c": 1.79, "at 8° from b": 1.8}, "birefringence_at_long_wavelengths": 0.041, "birefringence_at_589_nm": 0.046, "abbe_number": 46, "onset_of_direct_absorption_at_1_per_μm_eV": 4.77, "onset_above_band_gap_eV": 0.77, "onset_of_direct_absorption_at_10_per_μm_eV": 5.58, "direct_absorption_at_589_nm_per_μm": 0, "efficiency_of_an_ideal_solar_cell_0.5_μm_thick_by_direct_absorption_percent": 0.0}, "ground_state": {"method": "r²SCAN", "program": "dft", "energy_above_hull_meV_per_atom": 0, "magnetic_order": "none"}, "notes_on_the_results": {"notes": ["Every transition is moved up by 1.21 eV, which makes the least direct gap 4.40 eV, as in HSE06. The band gap in HSE06 is 4.00 eV, and without phonons nothing is absorbed between the two.", "The transition across r²SCAN's least direct gap, at Γ, is forbidden or nearly so: its Kane energy 2|p|²/m is under 0.01 eV. The first transition at that point whose mean Kane energy is 1 eV or more lies 1.46 eV higher.", "Direct absorption that is under 1 per μm, but can still matter in a thick piece, begins at the least direct gap of 4.40 eV.", "Some polarisation reaches 1 per μm at 4.67 eV, and at 5.13 eV all of them do, a spread of 0.46 eV. The first polarisation lies at 19° from b and the last at 32° from a, 85° apart.", "Up to 11 eV, the mean ε₂, smoothed by 0.1 eV, has a peak of 1.9 at 6.4 eV."]}, "run_times": {"this_property": ["HSE06 single point with band energies (22 atoms, 48 k-points, bands at 4 k-points): 20 s on 16 vCPUs (AMD EPYC).", "r²SCAN single point with independent-particle optics (22 atoms, 64 k-points, 153 bands, k·p interpolation between the k-points): 20 s on 16 vCPUs (AMD EPYC).", "r²SCAN single point with independent-particle optics (22 atoms, 64 k-points, 1 k-point for the optics, 44 empty bands): 13 s on 16 vCPUs (AMD EPYC).", "Together these used 14 vCPU-minutes."]}}